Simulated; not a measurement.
{"formula": "Cu3ZnV4O14", "space_group": "P1", "property": "effective masses", "method": {"name": "r²SCAN without spin–orbit coupling or phonons, as the bare bands' conductivity masses, averaged over each edge's carriers at 300 K", "program": "The DFT code and BoltzTraP2 26.3.1", "known_error": "We have no test on magnets or on bands as narrow as its electrons' and holes', whose masses depend strongly on the functional, and whose real carriers often hop as small polarons."}, "notes": ["A carrier's mass is the harmonic mean over directions.", "The distance to the next band is the least at one k-point, among the states within 0.1 eV of the edge.", "A density-of-states mass is that of one band with both spins which would hold as many carriers.", "The moments are held in their order, which a real crystal may have lost at 300 K. Another order, even of nearly the same energy, can halve or double a heavy mass.", "Coordinates of k are in the reciprocal axes of the conventional cell.", "The remaining notes are on the crystal's structure and ground state.", "r²SCAN can choose the wrong magnetic order, or give one to a crystal that really has none."], "caution": "Some of these results are doubtful; see the notes after them.", "structure": {"cell": {"a": 5.511, "b": 5.603, "c": 10.087, "alpha": 104.18, "beta": 103.38, "gamma": 92.55}, "sites": [["Cu", "1a", 0, 0, 0], ["Cu", "1a", 0.1487, 0.8522, 0.5009], ["Cu", "1a", 0.6214, 0.6076, 0.5279], ["Zn", "1a", 0.795, 0.4962, 0.0358], ["V", "1a", 0.3793, 0.7721, 0.2233], ["V", "1a", 0.3787, 0.6768, 0.7993], ["V", "1a", 0.8429, 0.2285, 0.3019], ["V", "1a", 0.9357, 0.2281, 0.7267], ["O", "1a", 0.0385, 0.0662, 0.3859], ["O", "1a", 0.0843, 0.7648, 0.1161], ["O", "1a", 0.1955, 0.8621, 0.8744], ["O", "1a", 0.2491, 0.3646, 0.767], ["O", "1a", 0.3741, 0.7145, 0.3845], ["O", "1a", 0.3884, 0.7367, 0.6378], ["O", "1a", 0.5353, 0.0687, 0.254], ["O", "1a", 0.5318, 0.5636, 0.1396], ["O", "1a", 0.6643, 0.716, 0.9104], ["O", "1a", 0.7468, 0.4028, 0.6487], ["O", "1a", 0.845, 0.5134, 0.4091], ["O", "1a", 0.8616, 0.2187, 0.8849], ["O", "1a", 0.9288, 0.2513, 0.1506], ["O", "1a", 0.9143, 0.9434, 0.6144]], "relaxed_in": "r²SCAN", "starting_structure": "a calculated one from the Materials Project"}, "values": {"electron_mass_mₑ": 3.5, "electron_masses_by_direction_mₑ": {"at 6° from c": 2.2, "at 6° from [1−10]": 3.0, "at 19° from [110]": 15}, "electron_density_of_states_mass_mₑ": 3.4, "effective_density_of_conduction_states_at_300_K_per_cm3": 1.6e+20, "conduction_bottom_at": "near k = (0.12, 0.13, −0.5)", "distance_to_the_next_conduction_band_of_its_spin_eV": 0.07, "distance_to_the_conduction_bottom_of_the_other_spin_eV": 0.07, "hole_mass_mₑ": 7.5, "hole_masses_by_direction_mₑ": {"at 6° from [1−1−1]": 4.7, "at 7° from [1−11]": 8.1, "at 19° from [110]": 17}, "hole_density_of_states_mass_mₑ": 5.3, "effective_density_of_valence_states_at_300_K_per_cm3": 3.1e+20, "valence_top_at": "zone-boundary point k = (0.5, 0, 0)", "distance_to_the_next_valence_band_of_its_spin_eV": 0.01, "distance_to_the_valence_top_of_the_other_spin_eV": 0.04}, "ground_state": {"method": "r²SCAN", "program": "dft", "energy_above_hull_meV_per_atom": 2, "magnetic_order": "ferrimagnetic"}, "notes_on_the_results": {"notes": ["HSE06 puts the conduction bottom at zone-boundary point k = (0, 0, 0.5), so the electrons' masses may differ from these.", "The gap of these bands, 1.31 eV, is well under HSE06's, 3.34, but HSE06 can overstate the gaps of such compounds, so either may be the nearer.", "The remaining notes are on the crystal's structure and ground state.", "Without a U, the gap in r²SCAN of a compound with moments on an open d shell can be several times too narrow."]}, "run_times": {"this_property": ["r²SCAN single point with band energies, 6 runs (22 atoms, 192 k-points, spin-polarised): from 90 s (bands at 1 k-point) to 3.3 min (bands at 32 k-points) on 16 vCPUs (AMD EPYC), summing to 15 min.", "BoltzTraP2, band interpolation and Boltzmann transport (22 atoms, 14 bands, 388 irreducible k-points): 11 s on 4 vCPUs (Intel Xeon).", "Together these used 4.0 vCPU-hours."]}}